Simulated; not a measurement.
{"formula": "Rb3YSc2Se6", "space_group": "C2/m", "property": "refractive index and optical absorption", "method": {"name": "r²SCAN+rVV10 by independent particles, moved to HSE06's gap, without excitons, local fields, phonons or spin–orbit coupling", "program": "dft", "known_error": "In our tests on 54 crystals with direct gaps over 1.2 eV, it missed the refractive index measured below the gap by 3% on average, while Abbe numbers were about a quarter too high, and absorption near the edge was often only half the measured."}, "notes": ["The onsets share the error of HSE06's gap. In our tests on 150 semiconductors to which it gave 1 to 4 eV, HSE06 missed the measured gap by 0.3 eV on average, and was up to about 1 eV too narrow in ionic ones.", "Coordinates of k are in the reciprocal axes of the conventional cell.", "The remaining notes are on the crystal's structure and ground state.", "The gap in r²SCAN+rVV10 is typically 20 to 30% too narrow, by our tests."], "caution": "Some of these results are doubtful; see the notes after them.", "structure": {"cell": {"a": 7.042, "b": 12.2, "c": 8.206, "beta": 106.64}, "sites": [["Rb", "2a", 0, 0, 0], ["Rb", "4g", 0, 0.3366, 0], ["Y", "2d", 0, 0.5, 0.5], ["Sc", "4h", 0, 0.167, 0.5], ["Se", "4i", 0.218, 0, 0.6901], ["Se", "8j", 0.2366, 0.3273, 0.6915]], "relaxed_in": "r²SCAN+rVV10", "starting_structure": "a calculated one from the Alexandria database"}, "values": {"refractive_index_at_long_wavelengths": 2.34, "electronic_permittivity": 5.48, "refractive_index_at_589_nm": 2.52, "refractive_index_at_589_nm_by_polarisation": {"perpendicular to the ab plane": 2.39, "along b": 2.58, "along a": 2.58}, "birefringence_at_long_wavelengths": 0.132, "birefringence_at_589_nm": 0.198, "abbe_number": null, "onset_of_direct_absorption_at_1_per_μm_eV": 3.2, "onset_above_band_gap_eV": 0.75, "onset_of_direct_absorption_at_10_per_μm_eV": 3.3, "direct_absorption_at_589_nm_per_μm": 0, "efficiency_of_an_ideal_solar_cell_0.5_μm_thick_by_direct_absorption_percent": 2.1}, "ground_state": {"method": "r²SCAN+rVV10", "program": "dft", "energy_above_hull_meV_per_atom": 6, "magnetic_order": "none"}, "notes_on_the_results": {"notes": ["Every transition is moved up by 0.62 eV, which makes the least direct gap 3.07 eV, as in HSE06. The band gap in HSE06 is 2.44 eV, and without phonons nothing is absorbed between the two.", "The transition across r²SCAN+rVV10's least direct gap, at a point near k = (0, 0.85, 0), is weak: its Kane energy 2|p|²/m is 0.01 eV, as a mean over polarisations. The first transition at that point whose mean Kane energy is 1 eV or more lies 0.55 eV higher.", "Some polarisation reaches 1 per μm at 3.19 eV, and at 3.30 eV all of them do, a spread of 0.11 eV. The first polarisation lies along a and the last perpendicular to the ab plane, 88° apart.", "Up to 10 eV, the mean ε₂, smoothed by 0.1 eV, has peaks of 8.0 at 3.7 eV, 7.1 at 5.4 eV and 5.6 at 7.5 eV.", "The mean index rises by 0.1731 from 656 to 486 nm, for an Abbe number of 8.8, which doesn't count, since with phonons the crystal would absorb some of that light across its indirect gap.", "Sunlight (AM1.5G) offers 6.9 mA/cm² above the band gap of 2.44 eV, of which a film 500 nm thick on a mirror, with no reflection at its front, absorbs 1.1 by direct transitions. With only the radiative loss of a perfect absorber with that gap, a film's efficiency would be 2.1%. With so indirect a gap a real film also absorbs with a phonon's help, as silicon does, and could be far more efficient.", "Spin–orbit coupling, which is left out, narrows the band gap by 0.15 eV, but hardly changes the least direct one."]}, "run_times": {"this_property": ["HSE06 single point with band energies (12 atoms, 30 k-points, bands at 6 k-points): 29 s on 16 vCPUs (Intel Xeon).", "r²SCAN+rVV10 single point with independent-particle optics (12 atoms, 48 k-points, 154 bands, k·p interpolation between the k-points): 2.1 min on 4 vCPUs (Intel Xeon).", "r²SCAN+rVV10 single point with independent-particle optics (12 atoms, 48 k-points, 1 k-point for the optics, 38 empty bands): 46 s on 4 vCPUs (Intel Xeon).", "Together these used 19 vCPU-minutes."]}}